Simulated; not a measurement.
{"material": "Hf₅Sn₃ on GaN(0001)", "family": "contacts to nitride semiconductors", "design": {"semiconductor": "GaN", "face": "(0001)", "contact": "Hf5Sn3"}, "name": "Hf₅Sn₃ on GaN(0001)", "semiconductor": "GaN", "semiconductor_face": "(0001)", "contact": "Hf5Sn3", "contact_structure": "relaxed from COD 1523285", "contact_space_group": "P6_3/mcm", "spin": "none, so any magnetic order is left out", "terminating_element": null, "segregated_element": null, "method": "Periodic cells of alternating semiconductor and contact, each with two interfaces and its own orientation of the contact, which takes the strain. The learned potential PET-MAD chose each cell's endings and arrangement. Our DFT code then relaxed all but the semiconductor's middle in r²SCAN (PAW, 480 eV). A barrier joins r²SCAN's Fermi level to the bulk's HSE06 band edges through the electrostatic potential in that middle, with spin–orbit coupling in the valence edge. It is the named face's, and the interface energy is the mean of that face's and the opposite one's. The interface energy is against the bulk semiconductor and the strained contact, whose strain energy is the learned potential's, at the chemical potentials given, which are in the middle of any range that is left free, and against the pure element for any added atoms. That with no reservoir has each cell at the potentials that favour it least, of those that the two crystals allow. A relaxation has settled once its forces are under 0.12 eV/Å and the next step promises under 0.03 eV, or once they are under 0.35 eV/Å and two steps have gained under 0.03 eV.", "check_against_measurements": {"summary": "This method failed its comparison with measurements on such contacts. Against published electron barriers of 13 contacts on GaN and AlN, it was 1.16 eV off (root mean square), though studies of n-type and p-type layers differ by more than that among themselves. Within one study, the difference between two contacts was 1.00 eV off, which is worse than the 0.42 eV of predicting none. AlGaN₂, BN, most compounds and interface energies are unchecked. That comparison came before the search was made to favour stoichiometric faces, and a rerun of most of its cases was still worse than predicting none. The calculated gaps of GaN and AlN are 3.15 and 5.61 eV, against a measured 3.43 (Liu et al., MRS Proceedings) and 6.02 (Physical Review B 82, 075208, 2010). So these values are this method's, and aren't known to be a real contact's.", "properties": {}}, "notes": ["on this polar face the barrier is rough, as the potential's slope in the semiconductor's middle is followed in a straight line to the face", "every interface is clean and at 0 K; the search lets the outer 3 to 4 Å of each crystal mix, which for a reactive metal can take up most or all of the contact, as that may be only 11 Å thick", "the search is short and can miss the lowest arrangement, and the barriers have no image lowering or band bending", "the k-mesh is shifted to leave out the zone's centre, so states at a band's very edge aren't sampled; a negative barrier means that the Fermi level lies in the band, and its size is rough", "VASP supplied the band edges' small steps from the k-mesh to the true extrema, and the spin–orbit shift", "in choosing the cells, any more or less N than a stoichiometric face has was priced at whichever end of the semiconductor's range of chemical potentials favours it least", "the search could add or remove outer atoms, so the element that meets the contact needn't be the one that usually ends this face"], "caution": "Some of these results are doubtful; see the notes after them.", "electron_barrier_eV": -0.12, "hole_barrier_eV": 3.27, "hse06_band_gap_eV": 3.15, "interface_energy_J_per_m2": -0.03, "interface_energy_with_no_reservoir_J_per_m2": 0.83, "values_are": "means over the cells", "cells_without_a_result": 0, "barrier_standard_error_eV": 0.27, "barrier_standard_error_is": "from the 0.27 eV by which such a contact's cells usually scatter", "chemical_potentials_against_the_elements_eV": {"Ga": -0.65, "N": -0.65, "Hf": -0.38, "Sn": -0.64}, "cells": [{"contact_face": "(0001)", "contact_strains_percent": [0.4, 0.4], "area_angstrom2": 61.6, "formula": "Ga56Hf27N64Sn14", "electron_barrier_eV": -0.12, "hole_barrier_eV": 3.27, "interface_energy_J_per_m2": -0.03, "rough_electron_barrier_at_the_opposite_face_eV": 0.84, "k_mesh": [4, 4, 1], "largest_force_eV_per_angstrom": 0.1, "relaxation_settled": true, "thickest_mixed_layer_angstrom": 1.6, "contact_atoms": 41, "contact_atoms_over_3.6_angstrom_from_the_semiconductors": 19, "structure_from_the_learned_potential": {"lattice_angstrom": [[-1.594, 8.284, 0.0], [-6.377, -5.523, 0.0], [-1.566, -5.085, 37.197]], "species": ["Hf", "Hf", "Hf", "Sn", "Sn", "Sn", "N", "Hf", "Hf", "Hf", "Hf", "Hf", "Sn", "Sn", "N", "N", "N", "N", "N", "N", "N", "Ga", "Ga", "Ga", "Ga", "Ga", "Ga", "Ga", "N", "N", "N", "N", "N", "N", "N", "Ga", "Ga", "Ga", "Ga", "Ga", "Ga", "Ga", "N", "N", "N", "N", "N", "N", "N", "Ga", "Ga", "Ga", "Ga", "Ga", "Ga", "Ga", "N", "N", "N", "N", "N", "N", "N", "Ga", "Ga", "Ga", "Ga", "Ga", "Ga", "Ga", "N", "N", "N", "N", "N", "N", "N", "Ga", "Ga", "Ga", "Ga", "Ga", "Ga", "Ga", "N", "N", "N", "N", "N", "N", "N", "Ga", "Ga", "Ga", "Ga", "Ga", "Ga", "Ga", "N", "N", "N", "N", "N", "N", "N", "Ga", "Ga", "Ga", "Ga", "Ga", "Ga", "Ga", "Ga", "Ga", "Ga", "Ga", "N", "N", "N", "N", "N", "N", "N", "Ga", "Ga", "Ga", "Hf", "Hf", "N", "N", "N", "N", "N", "N", "N", "Hf", "Hf", "Hf", "Hf", "Hf", "Sn", "Sn", "Sn", "Hf", "Hf", "Sn", "Hf", "Sn", "Sn", "Hf", "Hf", "Hf", "Hf", "Sn", "Sn", "Sn", "Hf", "Hf", "Hf", "Hf", "Hf"], "cartesian_positions_angstrom": [[-6.234, 3.505, -15.524], [-3.499, -1.726, -15.498], [-3.009, 4.06, -15.477], [-2.157, 6.872, -15.377], [-4.17, 1.361, -15.365], [-6.39, -2.338, -15.25], [-4.796, 4.684, -14.292], [-6.415, 0.014, -13.086], [-1.631, 2.644, -12.812], [-4.705, 2.876, -12.797], [-3.282, 5.572, -12.783], [-4.763, -2.816, -12.763], [-7.882, 2.76, -12.763], [-3.296, 0.011, -12.761], [-6.373, 0.01, -10.894], [-1.583, 2.736, -10.736], [-4.769, 2.76, -10.701], [-3.192, 5.553, -10.697], [-4.792, -2.758, -10.681], [-3.188, -0.015, -10.569], [-7.961, 2.759, -10.566], [-1.571, 4.615, -10.132], [-6.365, 1.813, -10.064], [-4.816, -0.903, -10.059], [-4.777, 4.607, -10.034], [-3.186, 1.835, -10.017], [-6.371, -3.691, -10.003], [-1.589, -0.907, -9.977], [-1.583, 4.605, -8.175], [-4.781, 4.602, -8.109], [-6.364, 1.826, -8.117], [-4.799, -0.914, -8.116], [-3.18, 1.852, -8.091], [-6.374, -3.674, -8.081], [-1.592, -0.925, -8.053], [-3.176, 5.511, -7.46], [-7.958, 2.758, -7.447], [-3.196, 0.002, -7.449], [-4.784, 2.76, -7.453], [-4.778, -2.75, -7.451], [-1.589, 2.778, -7.455], [-6.384, -0.003, -7.454], [-4.778, -2.758, -5.511], [-6.381, -0.002, -5.515], [-3.192, 0.002, -5.508], [-4.784, 2.762, -5.513], [0.006, 0.001, -5.507], [-1.593, 2.768, -5.515], [-3.183, 5.515, -5.517], [-6.374, -3.679, -4.866], [-1.593, 4.602, -4.858], [-4.783, -0.918, -4.862], [-6.375, 1.841, -4.862], [-1.593, -0.922, -4.869], [-3.187, 1.843, -4.865], [-4.78, 4.602, -4.864], [-6.377, -3.682, -2.917], [-1.594, 4.602, -2.917], [-4.783, -0.92, -2.917], [-6.377, 1.841, -2.917], [-1.594, -0.92, -2.917], [-3.188, 1.841, -2.917], [-4.783, 4.602, -2.917], [-4.783, -2.761, -2.277], [-6.377, 0.0, -2.277], [-3.188, 0.0, -2.277], [-4.783, 2.761, -2.277], [0.0, 0.0, -2.277], [-1.594, 2.761, -2.277], [-3.188, 5.522, -2.277], [-4.783, -2.761, -0.32], [-6.377, 0.0, -0.32], [-3.188, 0.0, -0.32], [-4.783, 2.761, -0.32], [0.0, 0.0, -0.32], [-1.594, 2.761, -0.32], [-3.188, 5.522, -0.32], [-6.377, -3.682, 0.32], [-1.594, 4.602, 0.32], [-4.783, -0.92, 0.32], [-6.377, 1.841, 0.32], [-1.594, -0.92, 0.32], [-3.188, 1.841, 0.32], [-4.783, 4.602, 0.32], [-6.377, -3.682, 2.277], [-1.594, 4.602, 2.277], [-4.783, -0.92, 2.277], [-6.377, 1.841, 2.277], [-1.594, -0.92, 2.277], [-3.188, 1.841, 2.277], [-4.783, 4.602, 2.277], [-4.783, -2.761, 2.917], [-6.377, 0.0, 2.917], [-3.188, 0.0, 2.917], [-4.783, 2.761, 2.917], [0.0, 0.0, 2.917], [-1.594, 2.761, 2.917], [-3.188, 5.522, 2.917], [-4.781, -2.73, 4.912], [-6.371, 0.006, 4.896], [-3.209, 0.014, 4.932], [-4.808, 2.756, 4.906], [0.023, -0.034, 4.935], [-1.561, 2.706, 4.853], [-3.217, 5.54, 4.855], [-6.323, -3.719, 5.494], [-1.577, 4.57, 5.46], [-4.809, -0.896, 5.572], [-6.364, 1.808, 5.605], [-1.61, -0.897, 5.48], [-3.193, 1.874, 5.469], [-4.804, 4.599, 5.478], [-3.188, 0.236, 8.06], [-1.42, 3.063, 7.624], [-2.802, 5.295, 7.423], [-4.709, 2.847, 8.23], [-6.271, -3.668, 7.521], [-4.671, 4.643, 7.487], [-3.093, 2.012, 7.473], [-1.587, -0.961, 7.575], [-6.312, 1.852, 7.661], [-1.6, 4.73, 8.874], [-4.786, -0.828, 7.606], [-4.677, -2.726, 8.16], [0.042, 0.003, 8.242], [-6.244, 0.109, 8.562], [-2.34, 3.548, 10.373], [-2.214, -1.644, 9.74], [-0.249, -0.687, 10.109], [-4.144, -2.612, 10.068], [-4.346, 2.838, 10.197], [-3.173, 5.342, 11.21], [-0.613, 2.433, 10.357], [-2.865, 0.247, 10.162], [-5.84, 0.103, 10.54], [-5.661, -1.842, 11.25], [-1.068, 0.8, 11.338], [-1.265, 6.21, 11.488], [-4.954, 4.365, 11.529], [-4.244, 1.121, 11.45], [-3.717, -1.272, 13.374], [-6.745, 2.688, 13.35], [-2.168, 3.131, 13.292], [-1.556, 0.4, 14.492], [-4.704, 4.352, 14.634], [-3.064, 6.235, 16.199], [-1.469, 3.82, 16.248], [-3.793, 1.818, 16.046], [-5.716, -3.664, 16.073], [-6.684, 1.598, 16.245], [-4.472, -1.021, 16.343], [-4.75, 4.234, 17.546], [-1.565, 0.546, 17.491], [-6.959, 2.92, 18.977], [-2.511, 2.95, 18.976], [-3.169, -1.476, 19.021], [-1.891, 5.817, 19.111], [-5.976, -2.354, 19.002], [-4.816, 0.936, 18.991], [-1.535, 0.549, 20.424], [-4.715, 4.249, 20.555]]}, "structure_relaxed_in_r2scan": {"lattice_angstrom": [[-1.594, 8.284, 0.0], [-6.377, -5.523, 0.0], [-1.427, -5.124, 37.162]], "species": ["Hf", "Hf", "Hf", "Sn", "Sn", "Sn", "N", "Hf", "Hf", "Hf", "Hf", "Hf", "Sn", "Sn", "N", "N", "N", "N", "N", "N", "N", "Ga", "Ga", "Ga", "Ga", "Ga", "Ga", "Ga", "N", "N", "N", "N", "N", "N", "N", "Ga", "Ga", "Ga", "Ga", "Ga", "Ga", "Ga", "N", "N", "N", "N", "N", "N", "N", "Ga", "Ga", "Ga", "Ga", "Ga", "Ga", "Ga", "N", "N", "N", "N", "N", "N", "N", "Ga", "Ga", "Ga", "Ga", "Ga", "Ga", "Ga", "N", "N", "N", "N", "N", "N", "N", "Ga", "Ga", "Ga", "Ga", "Ga", "Ga", "Ga", "N", "N", "N", "N", "N", "N", "N", "Ga", "Ga", "Ga", "Ga", "Ga", "Ga", "Ga", "N", "N", "N", "N", "N", "N", "N", "Ga", "Ga", "Ga", "Ga", "Ga", "Ga", "Ga", "Ga", "Ga", "Ga", "Ga", "N", "N", "N", "N", "N", "N", "N", "Ga", "Ga", "Ga", "Hf", "Hf", "N", "N", "N", "N", "N", "N", "N", "Hf", "Hf", "Hf", "Hf", "Hf", "Sn", "Sn", "Sn", "Hf", "Hf", "Sn", "Hf", "Sn", "Sn", "Hf", "Hf", "Hf", "Hf", "Sn", "Sn", "Sn", "Hf", "Hf", "Hf", "Hf", "Hf"], "cartesian_positions_angstrom": [[-6.31, 3.425, -15.531], [-3.561, -1.738, -15.512], [-3.077, 4.015, -15.498], [-2.229, 6.824, -15.372], [-4.246, 1.332, -15.336], [-6.442, -2.415, -15.277], [-4.872, 4.662, -14.309], [-6.445, -0.017, -13.129], [-1.662, 2.722, -12.771], [-4.711, 2.905, -12.786], [-3.288, 5.496, -12.776], [-4.779, -2.864, -12.758], [-7.962, 2.802, -12.764], [-3.166, 0.004, -12.801], [-6.364, 0.006, -10.89], [-1.602, 2.748, -10.699], [-4.778, 2.742, -10.682], [-3.188, 5.555, -10.679], [-4.804, -2.757, -10.67], [-3.186, -0.025, -10.559], [-7.963, 2.758, -10.54], [-1.566, 4.628, -10.134], [-6.373, 1.805, -10.072], [-4.812, -0.902, -10.074], [-4.782, 4.6, -10.076], [-3.198, 1.821, -10.026], [-6.382, -3.687, -10.015], [-1.59, -0.915, -9.983], [-1.585, 4.608, -8.148], [-4.785, 4.601, -8.108], [-6.366, 1.822, -8.101], [-4.803, -0.917, -8.104], [-3.183, 1.849, -8.076], [-6.378, -3.674, -8.068], [-1.595, -0.927, -8.04], [-3.183, 5.509, -7.47], [-7.96, 2.756, -7.462], [-3.199, -0.001, -7.462], [-4.785, 2.761, -7.466], [-4.779, -2.754, -7.465], [-1.592, 2.776, -7.464], [-6.383, -0.005, -7.455], [-4.778, -2.759, -5.506], [-6.381, -0.002, -5.501], [-3.193, 0.0, -5.502], [-4.785, 2.762, -5.507], [0.005, 0.0, -5.502], [-1.594, 2.766, -5.506], [-3.186, 5.514, -5.509], [-6.375, -3.68, -4.877], [-1.596, 4.601, -4.868], [-4.784, -0.921, -4.872], [-6.377, 1.841, -4.872], [-1.594, -0.922, -4.881], [-3.189, 1.842, -4.876], [-4.782, 4.601, -4.874], [-6.377, -3.682, -2.917], [-1.594, 4.602, -2.917], [-4.783, -0.92, -2.917], [-6.377, 1.841, -2.917], [-1.594, -0.92, -2.917], [-3.188, 1.841, -2.917], [-4.783, 4.602, -2.917], [-4.783, -2.761, -2.277], [-6.377, 0.0, -2.277], [-3.188, 0.0, -2.277], [-4.783, 2.761, -2.277], [0.0, 0.0, -2.277], [-1.594, 2.761, -2.277], [-3.188, 5.522, -2.277], [-4.783, -2.761, -0.32], [-6.377, 0.0, -0.32], [-3.188, 0.0, -0.32], [-4.783, 2.761, -0.32], [0.0, 0.0, -0.32], [-1.594, 2.761, -0.32], [-3.188, 5.522, -0.32], [-6.377, -3.682, 0.32], [-1.594, 4.602, 0.32], [-4.783, -0.92, 0.32], [-6.377, 1.841, 0.32], [-1.594, -0.92, 0.32], [-3.188, 1.841, 0.32], [-4.783, 4.602, 0.32], [-6.377, -3.682, 2.277], [-1.594, 4.602, 2.277], [-4.783, -0.92, 2.277], [-6.377, 1.841, 2.277], [-1.594, -0.92, 2.277], [-3.188, 1.841, 2.277], [-4.783, 4.602, 2.277], [-4.783, -2.761, 2.917], [-6.377, 0.0, 2.917], [-3.188, 0.0, 2.917], [-4.783, 2.761, 2.917], [0.0, 0.0, 2.917], [-1.594, 2.761, 2.917], [-3.188, 5.522, 2.917], [-4.785, -2.751, 4.897], [-6.364, 0.002, 4.87], [-3.198, 0.027, 4.917], [-4.784, 2.742, 4.904], [0.021, -0.04, 4.919], [-1.555, 2.751, 4.871], [-3.265, 5.562, 4.786], [-6.343, -3.716, 5.516], [-1.61, 4.628, 5.45], [-4.801, -0.909, 5.555], [-6.35, 1.796, 5.609], [-1.614, -0.922, 5.511], [-3.153, 1.883, 5.529], [-4.792, 4.588, 5.485], [-3.234, 0.16, 8.083], [-1.295, 2.616, 8.233], [-2.722, 5.182, 7.425], [-4.69, 2.789, 8.272], [-6.184, -3.805, 7.488], [-4.624, 4.573, 7.469], [-3.036, 1.941, 7.517], [-1.594, -1.03, 7.532], [-6.262, 1.754, 7.638], [-1.567, 4.514, 8.803], [-4.785, -0.91, 7.54], [-4.63, -2.798, 8.136], [0.071, -0.15, 8.228], [-6.236, -0.015, 8.564], [-2.464, 3.557, 10.518], [-2.275, -1.713, 9.666], [-0.296, -0.76, 10.044], [-4.248, -2.639, 10.013], [-4.426, 2.838, 10.22], [-3.241, 5.377, 11.194], [-0.773, 2.332, 10.172], [-2.983, 0.13, 10.11], [-5.855, 0.049, 10.501], [-5.812, -1.912, 11.221], [-1.225, 0.718, 11.268], [-1.295, 6.196, 11.46], [-5.066, 4.422, 11.546], [-4.357, 1.146, 11.493], [-3.8, -1.31, 13.367], [-6.702, 2.618, 13.287], [-2.113, 2.989, 13.302], [-1.488, 0.328, 14.474], [-4.653, 4.279, 14.606], [-3.024, 6.153, 16.119], [-1.412, 3.743, 16.186], [-3.764, 1.719, 15.978], [-5.658, -3.734, 16.044], [-6.643, 1.502, 16.189], [-4.495, -1.084, 16.302], [-4.688, 4.137, 17.495], [-1.52, 0.463, 17.44], [-6.909, 2.816, 18.915], [-2.439, 2.872, 18.91], [-3.117, -1.563, 18.959], [-1.847, 5.727, 19.046], [-5.907, -2.468, 18.998], [-4.737, 0.871, 18.968], [-1.47, 0.46, 20.381], [-4.662, 4.142, 20.522]]}}], "notes_on_the_results": {"notes": ["in cell 1 one or more of the contact's atoms have at least four N neighbours, as in their nitride, which the mixed layer's thickness can miss; the barrier is that of this reacted interface", "in cell 1 the two interfaces together hold much more N than the semiconductor's formula gives, as the search could add and remove atoms; a real contact with less N to draw on could have another barrier", "at electron barriers under 0.29 eV the Fermi level is inside r²SCAN's own conduction band, whose electrons may hold the barrier up", "in its cell the two crystals have mixed, so the interface isn't abrupt: the barrier there is that of the mixed layer found, and not of the contact's own crystal and face, and the interface energy includes the heat of that reaction, as far as this thin cell and short search let it go", "the search could add or remove atoms at the chemical potentials given, as if from a reservoir, and the interface energy includes what that gained; had the two crystals been their only source, with pure elements left over, the same cells would give 0.83 J/m², or less if those elements reacted in turn"]}, "run_times": ["structure search with the learned potential PET-MAD (161 atoms): 1,083 s on 16 vCPUs (AMD EPYC).", "r²SCAN relaxation in our DFT code (161 atoms): 600 s on 16 vCPUs (Intel Xeon).", "r²SCAN single point in our DFT code (161 atoms): 927 s on 16 vCPUs (AMD EPYC)."]}